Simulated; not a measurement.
{"formula": "Ti3Te", "space_group": "I-4", "property": "relaxed structure and formation energy", "method": {"name": "r²SCAN", "program": "dft", "known_error": "On compounds other than oxides and halides in our tests, it missed measured formation enthalpies by 0.06 eV per atom and volumes by 1.6% on average. Its competing phases and elements may have used any of our builds. Put on one zero, their energies agreed within 0.13 meV per atom in nine of ten, but about one magnetic run in fifty ended in another state."}, "notes": ["A learned potential took the relaxation's first steps, and DFT finished it. No distortion of lower symmetry was looked for, except any that an order of spins or orbitals brings, so the crystal may be unstable against one.", "The values with spin–orbit coupling rest on a further run, with no atom moved and the spins started along c. All the others leave it out.", "The hull is built from a list of measured and predicted phases of these elements, in the same method. Most of those were relaxed by a learned potential and then loosely by DFT, which in a few left the potential's cell as it was.", "In our tests the cohesive energies of 22 transition metals missed by 0.4 eV per atom on average, and a compound carries its elements' errors in proportion.", "The states at the Fermi level are averaged over about 0.1 eV.", "A label such as Ti1 counts that element's sites, in the structure's order.", "The formation energy is relative to ω-Ti (lower in r²SCAN than its usual form) and trigonal Te."], "caution": "Some of these results are doubtful; see the notes after them.", "values": {"formation_energy_eV_per_atom": -0.419, "energy_above_hull_meV_per_atom": 24, "cohesive_energy_eV_per_atom": 4.5, "band_gap_eV": 0.0, "states_at_fermi_level_per_eV_per_atom": 0.7, "unenhanced_sommerfeld_coefficient_mJ_per_K2_per_mol_of_atoms": 1.65, "density_g_per_cm3": 6.13, "volume_Å3_per_atom": 18.37, "magnetic_order": "ferromagnetic", "kind_of_order_is_decided_in_this_method": false, "net_moment_μB_per_formula_unit": 0.18, "formation_energy_with_spin_orbit_eV_per_atom": -0.413, "band_gap_with_spin_orbit_eV": 0.0, "states_at_fermi_level_with_spin_orbit_per_eV_per_atom": 0.7, "dimensions_of_bonding": 3, "is_polar": false, "nearest_neighbours_Å": {"Ti–Ti": 2.71, "Ti–Te": 2.72}, "neighbours": {"Ti1": "4 Te at 2.72 to 2.78 Å and 8 Ti at 2.88 to 3.34 Å", "Ti2": "9 Ti at 2.71 to 3.36 Å and 2 Te at 2.74 and 2.83 Å", "Ti3": "3 Te (1 at 2.73, 1 at 2.77 and 1 at 2.96 Å) and 9 Ti at 2.78 to 3.36 Å [1 more Te at 3.70 Å]", "Te": "9 Ti at 2.72 to 2.96 Å"}, "lowest_mixture_of_other_formulas": [{"formula": "Ti5Te4", "space_group": "I4/m", "share_of_atoms": 0.562, "formation_energy_eV_per_atom": -0.788, "structure_is_from": "the Materials Project"}, {"formula": "Ti", "share_of_atoms": 0.438}], "energy_above_that_mixture_meV_per_atom": 24}, "structure": {"cell": {"a": 10.48, "c": 5.353}, "sites": [["Ti", "8g", 0.0132, 0.1478, 0.235], ["Ti", "8g", 0.083, 0.5991, 0.0559], ["Ti", "8g", 0.1924, 0.7152, 0.4705], ["Te", "8g", 0.0238, 0.2147, 0.734]], "relaxed_in": "r²SCAN", "before_relaxation": {"source": "a guess, made by putting other elements into another crystal's structure, and relaxing or resizing it with learned potentials", "space_group": "I-4", "cell": {"a": 10.465, "c": 5.407}, "sites": [["Ti", "8g", 0.0202, 0.1483, 0.2371], ["Ti", "8g", 0.0828, 0.6015, 0.0576], ["Ti", "8g", 0.185, 0.7173, 0.4738], ["Te", "8g", 0.031, 0.2143, 0.7361]]}}, "notes_on_the_results": {"notes": ["Through its 4 Te, Ti1 shares edges with 7 Ti, and corners with 18 Ti (Ti–Te–Ti 64 to 150°). Through its 2 Te, Ti2 shares an edge with 1 Ti, and corners with 14 Ti (Ti–Te–Ti 65 to 144°). Through its 3 Te, Ti3 shares edges with 3 Ti, and corners with 18 Ti (Ti–Te–Ti 64 to 143°).", "Estimates put some other structures of this formula higher. They rest partly on a stored DFT result in the DFT code's r²SCAN+rVV10, shifted by a fit to the scale of the DFT code's r²SCAN, and partly on a structure that a learned potential relaxed, and DFT didn't. The nearest are in space groups Pm-3n and P6_3/mmc, and are estimated to lie about 60 and 115 meV per atom higher.", "The relaxed crystal is itself among the listed phases, one built by analogy with a form of Zr₃Te.", "The magnetic order is undecided, since the lowest states are too close to rank with confidence. DFT often gives a metal weak moments that the real one lacks, so this one's may not be real."]}, "run_times": {"relaxation_and_ground_state": ["The learned potential PET-MAD, first guess at the structure, which DFT may not use (16 atoms): 12 s on 4 vCPUs (AMD EPYC).", "r²SCAN single point, 2 runs (16 atoms): 28 s (160 k-points, light settings) and 41 s (45 k-points, spin-polarised) on 4 vCPUs (AMD EPYC).", "r²SCAN single point, 13 runs: from 19 s (16 atoms, 192 k-points, spin-polarised, light settings) to 6.5 min (32 atoms, 96 k-points, spin-polarised, light settings) on 16 vCPUs (AMD EPYC), summing to 23 min.", "r²SCAN relaxation (16 atoms, 160 k-points, spin-polarised, 6 steps): 70 s on 16 vCPUs (AMD EPYC).", "r²SCAN single point with band energies (16 atoms, 320 k-points, bands at 112 k-points, spin-polarised): 70 s on 16 vCPUs (AMD EPYC).", "r²SCAN single point with density of states (16 atoms, 81 k-points, 648-point k-mesh for the density of states, spin-polarised): 46 s on 16 vCPUs (AMD EPYC).", "r²SCAN+SOC single point with density of states (16 atoms, 81 k-points, 648-point k-mesh for the density of states): 8.8 min on 16 vCPUs (AMD EPYC).", "Together these used 9.4 vCPU-hours."]}}